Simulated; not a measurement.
{"title": "On ZnF₂(110), one Zn atom takes 1 en", "sort": "ligand addition", "process": "A model of a step in thermal atomic layer etching. Materials and reagents are varied systematically, so this pair needn't be a known or workable etch.", "surface": "ZnF₂(110). The reacting atom is one of the top Zn atoms, chosen for its low coordination. It starts with 5 F as neighbours, of which no F is terminal.", "notation": "Each energy is that of its equation's right side less the left, so it's negative where energy is released. What isn't in square brackets is a gas. en is ethylenediamine.", "series": [{"series": "On fluorides and fluorinated surfaces, a metal atom takes 1 en", "what_changes": "the surface", "here": "ZnF₂(110)"}, {"series": "On ZnF₂(110), one Zn atom takes 1 of a neutral base", "what_changes": "the ligand", "here": "en"}], "method": {"slab": "The slab was cut from the crystal, at r²SCAN+rVV10's lattice, as a stoichiometric and nonpolar one whose ending the learned potential PET-MAD chose. Both its sides were relaxed in r²SCAN+rVV10 before its lowest atoms were held. For this record DFT relaxed all but the 40 held atoms of the slab's 144 (Zn₄₈F₉₆), in a periodic cell of 13.24 by 14.13 Å at 62° (1.65 nm²) that is 30 Å high.", "dft": "Plane-wave PAW DFT in our DFT code, with a cutoff of 570 eV (around which the plane waves fade out), the Γ point alone, Gaussian smearing of 0.02 eV and a dipole correction. Each gas is one molecule in a box, at the same cutoff. Structures were converged on r²SCAN+rVV10's own forces, to 0.03 eV/Å unless a doubt says otherwise, by our optimiser, in which a learned potential only chooses the next point. Each energy is then a single point with a search for lower electronic states, magnetic ones included. The values in HSE06-D3(BJ), rev-vdW-DF2, RPBE and ωB97M-V are such single points on r²SCAN+rVV10's structures, and not those methods' own minima or saddles. RPBE has no dispersion term, so can put a state that dispersion binds, as it does a large adsorbed molecule, far too high.", "search": "Each changed surface was searched with the potential PET-MAD-S 1.6, learned from r²SCAN without spin, with D3(BJ) added, in 144 to 624 relaxations from random starts, short hot dynamics, ligands placed anew and hops of anions. Only forms in which every ligand is whole and bonded to the reacting atom, and no other metal atom has moved by over 1.6 Å, were counted. Those counts include a deeper search, from new starts and with more moves of anions, for the surface without its Zn atom and 2 F. The vacancy was also searched without the limit on moves. Molecules' shapes and spins were searched with the learned potential OrbMol-v2. DFT relaxed the lowest one or few of each, and its own lowest is given. A lower form may exist.", "crystal": "The bulk crystal is ZnF₂ in the space group P4_2/mnm, relaxed in r²SCAN+rVV10, with a 5×5×7 mesh of k-points."}, "known_errors": ["This sort of step hasn't been checked against measurements on surfaces.", "A search with twice the effort and another seed led DFT to a form of one of the changed surfaces over 0.1 eV lower in 11 of 46 repeated cases (by up to 1.33 eV). Those repeats were made without any deeper search. On halides, slabs with 1.5 to 2.1 times the atoms changed 12 cases' energies by 0.076 eV on average (2.1% of their mean size), and by at most 0.22. VASP, on the same structures and where it found the same total moments, changed 26 cases' energies by 0.035 eV on average (1.3% of their mean size), and by at most 0.18. A finer k-mesh changed 24 cases' energies by 0.007 eV on average (0.2% of their mean size), and by at most 0.08.", "With two or more ligands on the atom, one search alone can miss a far lower form. ", "Molecules and crystals passed our check of the changes between like cases, against measured or tabulated enthalpies, which include the vibrations that these energies lack. r²SCAN+rVV10's mean errors, with their shares of the enthalpies' mean size, were 0.17 eV (5%) for 19 sublimations of halides, 0.10 eV (9%) for 13 gaseous dimers and adducts, 0.31 eV (33%) for 9 gas reactions that each exchange two to four F for Cl (half of it from InF₃ alone) and 0.33 eV (35%) for 4 reactions that form gaseous acetylacetonates. In the first two groups its values mostly lie above the enthalpies. On r²SCAN+rVV10's structures the four shares were 4, 8, 50 and 52% in HSE06-D3(BJ); 11, 10, 39 and 46% in rev-vdW-DF2; 43, 42, 41 and 53% in RPBE; 4, 5, 35 and 24% in ωB97M-V.", "Energies are electronic ones, extrapolated to no smearing, with no zero-point, thermal or entropy terms and no spin–orbit coupling. They hold for this slab and coverage, and the slab's size wasn't varied for this case.", "These are differences between minima. No barrier was calculated, nor any decomposition of the ligands, and each gas is the one written molecule, though some would condense or form larger ones."], "values": [{"quantity": "energy to take up the last ligand", "definition": "[the starting surface] + en → [the surface with 1 en on its Zn atom]", "eV": {"r²SCAN+rVV10": -3.09, "HSE06-D3(BJ)": -2.87, "rev-vdW-DF2": -2.78, "RPBE": -1.56, "ωB97M-V": -2.96}, "agreement": "The 4 methods with dispersion agree on the sign, and span 0.31 eV, or 10% of r²SCAN+rVV10's value. RPBE, without dispersion, has the same sign as r²SCAN+rVV10."}, {"quantity": "energy for the atom to leave with its ligands", "definition": "[the surface with 1 en on its Zn atom] → [the surface without its Zn atom and 2 F] + ZnF₂(en)", "eV": {"r²SCAN+rVV10": 5.4, "HSE06-D3(BJ)": 4.86, "rev-vdW-DF2": 4.41, "RPBE": 2.32, "ωB97M-V": 5.17}, "agreement": "The 4 methods with dispersion agree on the sign, and span 0.99 eV, or 18% of r²SCAN+rVV10's value. RPBE, without dispersion, has the same sign as r²SCAN+rVV10."}, {"quantity": "energy for the atom to leave as its plain halide", "definition": "[the starting surface] → [the surface without its Zn atom and 2 F] + ZnF₂", "eV": {"r²SCAN+rVV10": 4.03, "HSE06-D3(BJ)": 3.59, "rev-vdW-DF2": 3.09, "RPBE": 1.83, "ωB97M-V": 3.85}, "agreement": "The 4 methods with dispersion agree on the sign, and span 0.94 eV, or 23% of r²SCAN+rVV10's value. RPBE, without dispersion, has the same sign as r²SCAN+rVV10."}, {"quantity": "energy of the whole removal from this site", "definition": "[the starting surface] + en → [the surface without its Zn atom and 2 F] + ZnF₂(en)", "eV": {"r²SCAN+rVV10": 2.31, "HSE06-D3(BJ)": 1.99, "rev-vdW-DF2": 1.64, "RPBE": 0.76, "ωB97M-V": 2.21}, "agreement": "The 4 methods with dispersion agree on the sign, and span 0.67 eV, or 29% of r²SCAN+rVV10's value. RPBE, without dispersion, has the same sign as r²SCAN+rVV10."}, {"quantity": "energy of the vacancy's healing", "definition": "[the surface without its Zn atom and 2 F] → [the surface without its Zn atom and 2 F, with its other metal atoms free to change sites]", "eV": {"HSE06-D3(BJ)": -0.65, "rev-vdW-DF2": -0.64, "RPBE": -0.57, "ωB97M-V": -0.68}}, {"quantity": "energy of the whole removal from the bulk crystal", "definition": "[one Zn atom's share of the bulk crystal] + en → ZnF₂(en)", "eV": {"r²SCAN+rVV10": 1.13, "HSE06-D3(BJ)": 0.98, "rev-vdW-DF2": 0.71, "RPBE": 0.21, "ωB97M-V": 1.09}, "agreement": "The 4 methods with dispersion agree on the sign, and span 0.42 eV, or 37% of r²SCAN+rVV10's value. RPBE, without dispersion, has the same sign as r²SCAN+rVV10."}], "notes": ["The energies of leaving and removal are to the vacancy at the atom's own site. Adding the energy of healing gives them once its neighbours have moved."], "states": {"about": "All of these are r²SCAN+rVV10's, unless a key names another method. An atom's number is its place in the cell, and a bonded neighbour is any atom within about 1.3 times the sum of the covalent radii. A slab's gap and edges are those of the whole thin slab at its k-points, surface states and underside included, so they aren't the material's own. Where a molecule has no bound empty level, its LUMO is a state of its box. The dipole is the whole cell's, and is positive where its positive end is on top. Numbers differ from state to state. Positions are those of the reacting atom, its ligands and their bonded neighbours, or of the atoms around a vacancy, with the vacuum along +z.", "each": [{"state": "the starting surface", "formula": "Zn₄₈F₉₆", "bonded_neighbours_Å": {"Zn43": "F87 1.96, F100 2.00, F120 2.00, F97 2.00, F123 2.00"}, "bonds_that_tie_it_to_the_surface_Å": {"Zn43": [1.96, 2.0, 2.0, 2.0, 2.0]}, "bader_charges_e": {"Zn43": 1.52}, "gap_eV": {"r²SCAN+rVV10": 3.79, "HSE06-D3(BJ)": 5.55}, "band_edges_from_the_vacuum_eV": {"r²SCAN+rVV10": {"highest_filled": -8.34, "lowest_empty": -4.55}, "HSE06-D3(BJ)": {"highest_filled": -9.63, "lowest_empty": -4.08}}, "dipole_e_Å": -0.05, "positions_Å": "Zn43 9.98 6.24 13.81; F87 9.83 6.24 11.85; F97 11.22 4.68 13.87; F100 11.22 7.80 13.88; F120 8.77 4.68 14.12; F123 8.77 7.80 14.12"}, {"state": "the surface with 1 en on its Zn atom", "formula": "Zn₄₈C₂H₈N₂F₉₆", "other_starts_relaxed_by_dft_lie_higher_by_eV": [0.04], "bonded_neighbours_Å": {"Zn43": "F120 2.01, F87 2.01, F97 2.07, F123 2.09, F100 2.11, N145 2.04"}, "bonds_that_tie_it_to_the_surface_Å": {"Zn43": [2.01, 2.01, 2.07, 2.09, 2.11]}, "ligands'_bonds_to_metal_atoms_Å": ["en: N145–Zn43 2.04, N148–Zn42 2.04"], "rise_from_its_starting_place_Å": 0.11, "bader_charges_e": {"Zn43": 1.47, "N145": -1.1, "N148": -1.09, "sum over the ligands": 0.31}, "gap_eV": {"r²SCAN+rVV10": 3.83, "HSE06-D3(BJ)": 5.32}, "band_edges_from_the_vacuum_eV": {"r²SCAN+rVV10": {"highest_filled": -7.26, "lowest_empty": -3.43}, "HSE06-D3(BJ)": {"highest_filled": -8.28, "lowest_empty": -2.96}}, "dipole_e_Å": 0.98, "positions_Å": "Zn42 9.99 3.13 13.92; Zn43 9.97 6.24 13.91; F87 9.86 6.30 11.90; F97 11.27 4.66 13.65; F100 11.24 7.92 13.77; F120 8.68 4.71 13.77; F123 8.73 7.92 14.04; N145 10.33 6.30 15.92; C146 9.70 5.39 16.90; C147 10.30 4.00 16.91; N148 9.69 3.07 15.93; H149 10.08 7.26 16.17; H150 11.35 6.26 15.98; H151 9.81 5.81 17.90; H152 8.63 5.35 16.68; H153 11.38 4.03 16.71; H154 10.17 3.59 17.92; H155 8.67 3.09 16.00; H156 9.96 2.12 16.18"}, {"state": "en", "formula": "C₂H₈N₂", "other_starts_relaxed_by_dft_lie_higher_by_eV": [0.15], "bader_charges_e": {"N4": -1.04}}, {"state": "the surface without its Zn atom and 2 F", "formula": "Zn₄₇F₉₄", "other_starts_relaxed_by_dft_lie_higher_by_eV": [0.1, 0.11], "bonded_neighbours_Å": {"F86": "Zn15 1.92, Zn17 1.93", "F96": "Zn42 1.90, Zn22 1.92", "F99": "Zn24 1.90, Zn43 1.91", "F119": "Zn42 1.91, Zn36 1.92", "Zn43": "F128 1.88, F99 1.91, F90 1.99, F124 2.08, F102 2.10", "Zn36": "F131 1.91, F119 1.92, F121 1.96, F118 2.06, F120 2.14", "Zn38": "F128 1.93, F132 1.93, F131 1.95, F123 2.15, F122 2.17, F121 2.22", "Zn22": "F127 1.92, F96 1.92, F97 1.97, F94 2.00, F95 2.18"}, "gap_eV": {"r²SCAN+rVV10": 3.79, "HSE06-D3(BJ)": 5.56}, "dipole_e_Å": 0.13, "positions_Å": "Zn22 13.20 4.50 13.74; Zn36 6.74 4.86 13.82; Zn38 6.72 7.88 14.09; Zn43 10.00 9.27 13.84; F86 9.79 6.23 11.87; F96 11.29 4.52 13.95; F99 11.41 7.98 13.91; F119 8.34 4.06 14.52"}, {"state": "ZnF₂(en)", "formula": "ZnC₂H₈N₂F₂", "bonded_neighbours_Å": {"Zn1": "F3 1.79, F2 1.83, N4 2.15, N7 2.15"}, "bader_charges_e": {"Zn1": 1.34, "F2": -0.79, "F3": -0.77, "N4": -1.07, "N7": -1.08}, "homo_lumo_gap_eV": {"r²SCAN+rVV10": 5.51, "HSE06-D3(BJ)": 6.35}, "positions_Å": "Zn1 6.98 7.40 8.05; F2 6.78 7.85 6.29; F3 6.33 6.42 9.41; N4 7.43 9.39 8.72; C5 8.76 9.66 8.15; C6 9.68 8.49 8.45; N7 9.12 7.25 7.89; H8 7.42 9.51 9.73; H9 6.74 10.02 8.33; H10 8.63 9.75 7.07; H11 9.20 10.58 8.53; H12 9.76 8.35 9.53; H13 10.69 8.71 8.07; H14 9.22 7.24 6.88; H15 9.57 6.43 8.27"}, {"state": "ZnF₂", "formula": "ZnF₂", "bonded_neighbours_Å": {"Zn1": "F3 1.71, F2 1.71"}, "bader_charges_e": {"Zn1": 1.36, "F3": -0.68}}, {"state": "the surface without its Zn atom and 2 F, with its other metal atoms free to change sites", "formula": "Zn₄₇F₉₄", "other_starts_relaxed_by_dft_lie_higher_by_eV": [0.11], "bonded_neighbours_Å": {"Zn38": "F122 1.93, F86 1.97, F96 2.01, F120 2.03, F131 2.03", "F86": "Zn38 1.97, Zn15 2.03, Zn17 2.03", "F96": "Zn42 1.98, Zn38 2.01, Zn22 2.12", "F120": "Zn24 2.03, Zn43 2.03, Zn38 2.03", "Zn43": "F122 1.93, F90 1.97, F101 2.01, F120 2.03, F123 2.03", "Zn42": "F82 1.96, F96 1.98, F115 2.00, F93 2.01, F131 2.02", "Zn24": "F128 1.94, F127 1.94, F120 2.03, F98 2.03, F99 2.14, F97 2.14", "Zn36": "F119 1.88, F130 1.91, F117 2.01, F118 2.07, F131 2.07"}, "gap_eV": {"r²SCAN+rVV10": 3.79, "HSE06-D3(BJ)": 5.55}, "dipole_e_Å": 0.3}]}, "run_times": ["r²SCAN+rVV10 relaxation in our DFT code, with the learned potential PET-MAD choosing the steps, 8 runs (141 to 156 atoms): 34 to 182 s each on 16 vCPUs (AMD EPYC, Intel Xeon).", "r²SCAN+rVV10 single point in our DFT code, with a search for lower electronic states, 8 runs (141 to 156 atoms): 64 to 168 s each on 16 vCPUs (AMD EPYC, AMD EPYC 9755).", "search for low forms with the learned potential PET-MAD and D3(BJ), 4 runs (141 to 156 atoms): 1,852 to 4,785 s each on 16 vCPUs (AMD EPYC, Intel Xeon).", "search for low forms with the learned potential PET-MAD and D3(BJ), 2 runs (141 to 144 atoms): 1,988 to 2,667 s each on 32 vCPUs (AMD EPYC, Intel Xeon).", "rev-vdW-DF2 single point in our DFT code, with a search for lower electronic states, 4 runs (141 to 156 atoms): 45 to 230 s each on 16 vCPUs (AMD EPYC, Intel Xeon Platinum 8259CL).", "RPBE single point in our DFT code, with a search for lower electronic states, 4 runs (141 to 156 atoms): 33 to 106 s each on 16 vCPUs (AMD EPYC, AMD EPYC 9755).", "HSE06-D3(BJ) single point in our DFT code, with a search for lower electronic states, 2 runs (141 to 144 atoms): 16 to 18 s each on one H200.", "ωB97M-V single point in our DFT code, with a search for lower electronic states, 2 runs (141 to 144 atoms): 42 to 44 s each on one H200.", "HSE06-D3(BJ) single point in our DFT code, with a search for lower electronic states, 2 runs (141 to 156 atoms): 18 to 27 s each on one H100.", "ωB97M-V single point in our DFT code, with a search for lower electronic states, 2 runs (141 to 156 atoms): 42 to 65 s each on one H100.", "search for a molecule's low forms with the learned potential OrbMol-v2, 3 runs (3 to 15 atoms): 10 to 31 s each on 8 vCPUs (AMD EPYC, Intel Xeon).", "r²SCAN+rVV10 relaxation of a molecule in our DFT code, with the learned potential OrbMol-v2 choosing the steps, 4 runs (3 to 15 atoms): 16 to 23 s each on 16 vCPUs (AMD EPYC).", "r²SCAN+rVV10 single point of a molecule in our DFT code, with a search for lower electronic states, 4 runs (3 to 15 atoms): 30 to 157 s each on 8 vCPUs (AMD EPYC, Intel Xeon).", "rev-vdW-DF2 single point of a molecule in our DFT code, with a search for lower electronic states, 3 runs (3 to 15 atoms): 16 to 103 s each on 8 vCPUs (AMD EPYC, Intel Xeon).", "RPBE single point of a molecule in our DFT code, with a search for lower electronic states, 3 runs (3 to 15 atoms): 10 to 64 s each on 8 vCPUs (AMD EPYC, Intel Xeon).", "HSE06-D3(BJ) single point of a molecule in our DFT code, with a search for lower electronic states, 2 runs (3 to 12 atoms): 22 to 32 s each on 8 vCPUs (AMD EPYC).", "ωB97M-V single point of a molecule in our DFT code, with a search for lower electronic states, 2 runs (3 to 12 atoms): 60 to 86 s each on 8 vCPUs (AMD EPYC).", "HSE06-D3(BJ) single point of a molecule in our DFT code, with a search for lower electronic states (15 atoms): 11 s on one H100.", "ωB97M-V single point of a molecule in our DFT code, with a search for lower electronic states (15 atoms): 16 s on one H100.", "r²SCAN+rVV10 single point of the bulk crystal in our DFT code, with a search for lower electronic states (6 atoms): 3 s on 16 vCPUs (AMD EPYC).", "rev-vdW-DF2 single point of the bulk crystal in our DFT code, with a search for lower electronic states (6 atoms): 4 s on 16 vCPUs (AMD EPYC).", "RPBE single point of the bulk crystal in our DFT code, with a search for lower electronic states (6 atoms): 3 s on 16 vCPUs (AMD EPYC).", "HSE06-D3(BJ) single point of the bulk crystal in our DFT code, with a search for lower electronic states (6 atoms): 47 s on 16 vCPUs (AMD EPYC).", "ωB97M-V single point of the bulk crystal in our DFT code, with a search for lower electronic states (6 atoms): 15 s on one H200."]}